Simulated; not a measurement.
{"formula": "LaIr2Zn2", "space_group": "P4/mmm", "property": "Mössbauer parameters", "of": {"nucleus": "193Ir"}, "method": {"name": "r²SCAN", "program": "dft", "known_error": "These runs use's own PAW data, which differ from the ground state's."}, "notes": ["Spin–orbit coupling is left out, which can move the gradients at and beside Ir. In our tests it moved some heavy elements' by next to nothing, and Bi's in Bi₂Se₃ by over half."], "structure": {"cell": {"a": 4.098, "c": 5.63}, "sites": [["La", "1a", 0, 0, 0], ["Ir", "2h", 0.5, 0.5, 0.2246], ["Zn", "2e", 0, 0.5, 0.5]], "relaxed_in": "r²SCAN", "starting_structure": "a calculated one from the Alexandria database"}, "values": {"sites": {"Ir": {"isomer_shift_mm_per_s": 1.32, "quadrupole_splitting_mm_per_s": -4.46, "Vzz_1e21_V_per_m2": -28.9, "asymmetry": 0, "Vzz_axis": "along c (towards a neighbouring Ir)"}}}, "ground_state": {"method": "r²SCAN", "program": "dft", "energy_above_hull_meV_per_atom": 40, "magnetic_order": "none"}, "notes_on_the_results": {"notes": ["The parameters are for atoms at rest. Velocities are for the γ ray of 73 keV. The splitting has the sign of eQVzz, for the ground level's tabulated quadrupole moment Q of +751 mb (Stone, IAEA, INDC(NDS)-0833, 2021).", "By Löwdin's projections in the DFT code, Ir's d orbitals hold 8.31 electrons, and dxy + dx²−y² − (dxz + dyz)/2 − dz² is +0.20, with z along the axis of Vzz. These counts move charge from anions to cations, so they compare only between sites with like neighbours, and to about 0.03 electron. A positive imbalance makes Vzz more positive, but uneven p orbitals, which aren't counted, often outweigh it.", "The isomer shift is against Ir metal, from the density at the nucleus by a straight line that is fitted to the measured shifts of 7 sites. So few sites make the known error itself unsure, and five of them are complex ions, which we calculated in salts of our own choice."]}, "run_times": {"this_property": ["r²SCAN single point with electric field gradients (5 atoms, 3,920 k-points): 55 s on 4 vCPUs (Intel Xeon).", "r²SCAN single point with electric field gradients on a coarser k-mesh as a check (5 atoms, 1,936 k-points): 60 s on 4 vCPUs (Intel Xeon).", "r²SCAN single point (5 atoms, 864 k-points): 15 s on 4 vCPUs (AMD EPYC).", "Together these used 8.7 vCPU-minutes."]}}